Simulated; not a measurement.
{"formula": "BaMg2Zn2Ge2", "space_group": "R-3m", "property": "electric field gradients and quadrupole couplings", "method": {"name": "r²SCAN", "program": "dft", "known_error": "In our tests on 74 crystals, 83 quadrupole couplings of various elements lay typically 10% from the measured ones, and within 25% four times in five, though small ones can be far off."}, "notes": ["The gradients are for atoms at rest. Vzz is the tensor's principal value of largest size. A coupling is the size of eQVzz/h, for the isotope's tabulated quadrupole moment Q (Stone, IAEA, INDC(NDS)-0833, 2021)."], "caution": "Some of these results are doubtful; see the notes after them.", "values": {"sites": {"Ba": {"Vzz_1e21_V_per_m2": -2.62, "asymmetry": 0.0, "isotope": "137Ba", "quadrupole_coupling_size_MHz": 15.0, "highest_NQR_line_MHz": 7.48}, "Mg": {"Vzz_1e21_V_per_m2": 0.11, "asymmetry": 0.0, "isotope": "25Mg", "quadrupole_coupling_size_MHz": 0.541, "highest_NQR_line_MHz": 0.162}, "Zn": {"Vzz_1e21_V_per_m2": -1.06, "asymmetry": 0.0, "Vzz_axis": "along c (towards a neighbouring Zn)", "isotope": "67Zn", "quadrupole_coupling_size_MHz": 3.13, "highest_NQR_line_MHz": 0.94}, "Ge": {"Vzz_1e21_V_per_m2": -4.52, "asymmetry": 0.0, "isotope": "73Ge", "quadrupole_coupling_size_MHz": 21.4, "highest_NQR_line_MHz": 3.57}}}, "structure": {"cell": {"a": 4.486, "c": 26.263}, "sites": [["Ba", "3a", 0, 0, 0], ["Mg", "6c", 0, 0, 0.1403], ["Zn", "6c", 0, 0, 0.4476], ["Ge", "6c", 0, 0, 0.2483]], "relaxed_in": "r²SCAN", "starting_structure": "a calculated one from the Alexandria database"}, "ground_state": {"method": "r²SCAN", "program": "dft", "energy_above_hull_meV_per_atom": 102, "magnetic_order": "none"}, "notes_on_the_results": {"notes": ["At Zn, a coarser mesh of k-points changes the gradient by 10%.", "At Ba, Mg and Ge, a coarser mesh of k-points may change the gradient by up to a quarter, or by 0.04 × 10²¹ V/m² where it is small."]}, "run_times": {"this_property": ["r²SCAN single point with electric field gradients (7 atoms, 2,916 k-points): 14 s on 16 vCPUs (AMD EPYC).", "r²SCAN single point with electric field gradients (7 atoms, 1,372 k-points): 21 s on 4 vCPUs (AMD EPYC).", "Together these used 5.1 vCPU-minutes."]}}